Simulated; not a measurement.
{"formula": "TiCu2P", "space_group": "I4_1/amd", "property": "orbital make-up of the electronic states", "method": {"name": "r²SCAN, with Löwdin's projections of the states", "program": "our DFT code", "known_error": "In our tests on 61 crystals, our DFT code and VASP agreed within 0.05 eV on a centre and 1 point on a share nine times in ten, but another choice of orbitals often changes a share by 10 to 60% of itself, and typically moves a centre by 0.1 eV, or by 0.3 for an early metal's d and 0.7 for a metal's p."}, "notes": ["Our DFT code projects the states on free atoms' orbitals, made orthogonal by Löwdin's method, and our own script averages over energy, so counts and shares are approximate.", "A shell's centre is the mean energy of the middle 80% of its filled states, over all its element's atoms, and its marks are the means around their 10% and 90% points. Its count includes its share of the bonds, so a formally empty shell has one too.", "Energies are from the Fermi level, and states are counted down to −12 eV, or −17 for Ti 3d and P 3p. A shell may have gaps between its marks, so its centre is a mean and needn't be a level. Weight in a distant band can pull a mark far out, and the centre too.", "Densities of states are of both spins, and are converged to about 5%, except beside narrow peaks and in dips. Those at the Fermi level are averaged over about 0.1 eV, so beside a steep edge they take in its tail.", "The rest of the states lies in shells that aren't named, such as most elements' outer s, or in no orbital, as between the atoms. Most metals' empty p shells aren't projected on, so their neighbours' counts and shares take in part of that weight."], "structure": {"origin_choice": 2, "cell": {"a": 3.499, "c": 33.213}, "sites": [["Ti", "8e", 0, 0.25, 0.097], ["Cu", "8e", 0, 0.25, 0.2797], ["Cu", "8e", 0, 0.25, 0.7773], ["P", "8e", 0, 0.25, 0.172]], "relaxed_in": "r²SCAN", "starting_structure": "a calculated one from the Materials Project"}, "values": {"filled_shells": {"Ti 3d": {"electrons_per_atom": 3.1, "centre_eV": -2.48, "lower_mark_eV": -6.7, "upper_mark_eV": -0.4}, "Cu 3d": {"electrons_per_atom": 9.7, "centre_eV": -3.52, "lower_mark_eV": -5.1, "upper_mark_eV": -2.1}, "P 3p": {"electrons_per_atom": 4.0, "centre_eV": -4.93, "lower_mark_eV": -7.1, "upper_mark_eV": -1.8}}, "states_at_the_fermi_level_per_eV_per_atom": 0.5, "mean_states_per_eV_per_atom_in_ranges_from_the_fermi_level": {"−1.5 to 0 eV": 0.4, "−0.3 to 0 eV": 0.33, "0 to 0.3 eV": 0.56, "0 to 1.5 eV": 0.58}, "shares_at_the_fermi_level_percent": {"Ti 3d": 68, "Cu 3d": 10, "P 3p": 6, "the rest": 16}, "states_at_the_fermi_level_per_eV_per_atom_of_its_element": {"Ti 3d": 1.35, "Cu 3d": 0.096, "P 3p": 0.12}}, "ground_state": {"method": "r²SCAN", "program": "our DFT code", "energy_above_hull_meV_per_atom": 27, "magnetic_order": "none"}, "notes_on_the_results": {"notes": ["Within 1.5 eV of the Fermi level the density of states, per eV and atom and averaged over about 0.1 eV, is highest (0.96) at +1.35 eV. Within 1.5 eV of the Fermi level it is lowest (0.24) at −0.30 eV."]}, "run_times": {"this_property": ["Our DFT code, r²SCAN single point with density of states (16 atoms, 10×10×10 k-mesh, 19×19×19 k-mesh for the density of states): 59 s on 16 vCPUs (AMD EPYC)."]}}